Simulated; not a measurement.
{"formula": "MgHgO2", "space_group": "R-3m", "property": "point defect", "of": {"defect": "Fe on Mg's site"}, "method": {"name": "HSE06 supercell at one k-point, with the atoms held where r²SCAN left them after a search in PBEsol, and corrected for its size", "program": "VASP 6.6.1, with our DFT code for the band gap and the permittivities, and pydefect 0.10.1 for the correction", "known_error": "Twelve levels of V to Ni in five semiconductors, none an oxide or halide, lay 0.2 eV too near the valence band on average and up to 0.75."}, "notes": ["Charges from +4 to −4 were calculated, in a supercell of 64 atoms whose images lie 9.5 Å apart. There, at one mean-value k-point, away from Γ, VASP relaxed 43 defect structures with PBEsol, and then, with r²SCAN, the best at each charge that the defect held. A relaxation stops, often at its first step in the second functional, once it is predicted to gain under 4 meV more in the first or 8 meV in the second, and that gain is counted. One that runs out of steps may have up to 50 meV left. The size correction (after Kumagai and Oba) uses a static permittivity of 7.3 to 9.9 by axis.", "Where Fe has a partly filled d or f shell, its levels are less sure, since its structures and spins come from semilocal functionals, and a hybrid too can misplace such a shell.", "An electron that might trap itself beside it wasn't sought. Only the nearest neighbours are listed, so longer bonds may be left out.", "The remaining notes are on the crystal's structure and ground state.", "The gap in r²SCAN is typically 20 to 30% too narrow, by our tests.", "With spin–orbit coupling a gap in r²SCAN is usually too narrow, so it needn't be nearer the real one than the gap without."], "caution": "Some of these results are doubtful; see the notes after them.", "structure": {"cell": {"a": 3.199, "c": 18.042}, "sites": [["Mg", "3a", 0, 0, 0], ["Hg", "3b", 0, 0, 0.5], ["O", "6c", 0, 0, 0.3905]], "relaxed_in": "r²SCAN", "starting_structure": "a calculated one, made by putting other elements into a structure from the Materials Project or the Crystallography Open Database and relaxing it with the learned potential PET-OMat"}, "values": {"host_band_gap_eV": 3.21, "stable_charges": [1, 0], "transition_levels": [{"charges": "+1/0", "above_valence_band_eV": 2.79, "below_conduction_band_eV": 0.43}]}, "ground_state": {"method": "r²SCAN", "program": "our DFT code", "energy_above_hull_meV_per_atom": 0, "magnetic_order": "none"}, "notes_on_the_results": {"notes": ["VASP then ran HSE06 on six of the defect's structures and on the perfect cell, with the atoms held. Those are the states that were stable in r²SCAN or might become so, with any other spin that lay lowest in PBEsol but that neither of the two could hold, and the hybrid hasn't tested any other charge. The valence-band top is the perfect cell's highest level, moved by r²SCAN's step from its k-point to the true top, and the gap of 3.2 eV is HSE06's by our DFT code. These values leave out spin–orbit coupling, which narrows the ground state's gap by 0.13 eV.", "As the Fermi level rises through the gap, the defect's charge goes from +1 to 0. (+1/0) lies 2.79 eV above the valence-band top and 0.43 eV below the conduction-band bottom. No negative state was found to be stable in the gap.", "Counting from the valence-band top, the study from r²SCAN's energies, in the same gap, has (+2/+1) at 0.51 eV; (+1/0) at 2.63 eV.", "At a charge of 0, with four unpaired electrons and 93% of the atoms' spin on one Fe, it has 6 O at 2.06 Å, where Mg had 6 O at 2.12 Å. At a charge of +1, with five unpaired electrons and 88% of the atoms' spin on one Fe, it has 6 O at 2.04 Å, where Mg had 6 O at 2.12 Å.", "In HSE06 some of the charge is in a band at a charge of +4 and −1, so those are left out.", "In r²SCAN another spin lay about as low at a charge of +2. The hybrid may not have been run with that spin, so such a charge may be more stable than it seems here.", "HSE06 often makes so wide a gap too narrow, by a few tenths of an eV or, in the widest, by over 2 eV, so levels may lie further from one edge or both than is given, and one just inside the true gap may be missed."]}, "run_times": {"this_property": ["Our DFT code, r²SCAN single point (4 atoms, 196 k-points): 3 s on 4 vCPUs (AMD EPYC 9R45).", "Our DFT code, HSE06 single point with band energies (4 atoms, 196 k-points, bands at 3 k-points): 15 s on 16 vCPUs (Intel Xeon).", "Our DFT code, r²SCAN single point with band energies (4 atoms, 432 k-points, bands at 4 k-points): 4 s on 4 vCPUs (Intel Xeon 6975P-C).", "Our DFT code, r²SCAN DFPT Γ-point phonons, permittivity and Born charges with their ground state (4 atoms, 338 k-points, further k-points of its own for the field's response): 25 s on 4 vCPUs (Intel Xeon 6975P-C).", "pydefect, finite-size charge corrections, 56 runs: 2 to 4 s each on 4 vCPUs (AMD EPYC), summing to 2.6 min.", "Its runs, timed or not, include those on the perfect crystal, and the semilocal search for the defect's structures."]}}